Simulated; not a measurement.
{"formula": "BiNi2BP2O10", "space_group": "P2_1/m", "property": "shifts of the vibrations at Γ with pressure", "method": {"name": "harmonic modes at Γ, from force constants by displacements in r²SCAN+U, in cells with 2% less and more volume, with the shape and atoms relaxed, in the same magnetic order", "program": "The DFT code, with our own scripts for the modes and their slopes", "known_error": "We haven't tested a magnet's slopes against measurement, but in 14 insulators without moments, half of 62 measured slopes, all under 10 cm⁻¹ per GPa, were met within 0.4."}, "notes": ["A Grüneisen parameter is −d ln ν/d ln V, and a slope is that times the frequency over the bulk modulus, both at zero pressure and 0 K.", "In our tests, two codes' Grüneisen parameters differed by up to 0.15 for lines above 170 cm⁻¹, and mostly by up to 0.4 for those from 90 to 150, and none under 90 was compared. For a line near 90 cm⁻¹ that pressure softens fast, they were −5.9 and −4.4.", "Polar modes are taken at their transverse frequencies.", "The cell's angles change too, so the axes' changes needn't add up to the volume's.", "The vibrations are calculated without spin–orbit coupling, which can shift them with such heavy atoms.", "The remaining notes are on the crystal's structure and ground state.", "In our tests on oxides of divalent Mn or Ni, the gap in r²SCAN with a U was mostly too narrow, by up to 1.8 eV.", "r²SCAN+U can choose the wrong magnetic order, or give one to a crystal that really has none."], "structure": {"cell": {"a": 5.052, "b": 11.262, "c": 6.335, "beta": 107.1}, "sites": [["Bi", "2e", 0.2489, 0.25, 0.0566], ["Ni", "4f", 0.1509, 0.6058, 0.6648], ["B", "2e", 0.4377, 0.25, 0.512], ["P", "4f", 0.2937, 0.5645, 0.2144], ["O", "2e", 0.1513, 0.25, 0.3639], ["O", "2e", 0.6258, 0.25, 0.3743], ["O", "4f", 0.0833, 0.5492, 0.3451], ["O", "4f", 0.1463, 0.6253, 0.9922], ["O", "4f", 0.4303, 0.0518, 0.1815], ["O", "4f", 0.4658, 0.1446, 0.6542]], "relaxed_in": "r²SCAN+U (U = 2.4 eV on Ni)", "starting_structure": "a measured one from the Crystallography Open Database"}, "values": {"highest_mode_slope_cm-1_per_GPa": 3.9, "highest_mode_gruneisen_parameter": 0.4, "least_gruneisen_parameter_of_modes_from_50_cm-1": -0.1, "modes": [{"frequency_cm-1": 72, "symmetry": "Au", "allowed_in": "infrared", "gruneisen_parameter": 4.0, "slope_cm-1_per_GPa": 2.4, "kinetic_energy_and_motion": "Bi 43%, O 25%, Ni 24%"}, {"frequency_cm-1": 79, "symmetry": "Ag", "allowed_in": "Raman", "gruneisen_parameter": 1.6, "slope_cm-1_per_GPa": 1.1, "kinetic_energy_and_motion": "Bi 90%"}, {"frequency_cm-1": 90, "symmetry": "Bg", "allowed_in": "Raman", "gruneisen_parameter": 1.6, "slope_cm-1_per_GPa": 1.2, "kinetic_energy_and_motion": "Bi 73%, O 17%"}, {"frequency_cm-1": 91, "symmetry": "Ag", "allowed_in": "Raman", "gruneisen_parameter": 0.9, "slope_cm-1_per_GPa": 0.7, "kinetic_energy_and_motion": "Bi 74%"}, {"frequency_cm-1": 101, "symmetry": "Au", "allowed_in": "infrared", "gruneisen_parameter": 3.7, "slope_cm-1_per_GPa": 3.1, "kinetic_energy_and_motion": "Ni 42%, O 39%, P 17%"}, {"frequency_cm-1": 111, "symmetry": "Bg", "allowed_in": "Raman", "gruneisen_parameter": 0.3, "slope_cm-1_per_GPa": 0.3, "kinetic_energy_and_motion": "O 77%; bends BP₂O₁₀ groups"}, {"frequency_cm-1": 117, "symmetry": "Bu", "allowed_in": "infrared", "gruneisen_parameter": 0.8, "slope_cm-1_per_GPa": 0.8, "kinetic_energy_and_motion": "Bi 57%, O 20%, Ni 16%"}, {"frequency_cm-1": 130, "symmetry": "Au", "allowed_in": "infrared", "gruneisen_parameter": 1.1, "slope_cm-1_per_GPa": 1.2, "kinetic_energy_and_motion": "Ni 42%, O 30%, Bi 15%"}, {"frequency_cm-1": 136, "symmetry": "Bu", "allowed_in": "infrared", "gruneisen_parameter": 1.2, "slope_cm-1_per_GPa": 1.4, "kinetic_energy_and_motion": "Bi 38%, Ni 28%, O 24%"}, {"frequency_cm-1": 143, "symmetry": "Au", "allowed_in": "infrared", "gruneisen_parameter": -0.1, "slope_cm-1_per_GPa": -0.2, "kinetic_energy_and_motion": "O 83%; bends BP₂O₁₀ groups"}, {"frequency_cm-1": 149, "symmetry": "Bg", "allowed_in": "Raman", "gruneisen_parameter": 1.5, "slope_cm-1_per_GPa": 1.8, "kinetic_energy_and_motion": "Ni 77%"}, {"frequency_cm-1": 154, "symmetry": "Ag", "allowed_in": "Raman", "gruneisen_parameter": 1.0, "slope_cm-1_per_GPa": 1.3, "kinetic_energy_and_motion": "Ni 79%"}, {"frequency_cm-1": 166, "symmetry": "Ag", "allowed_in": "Raman", "gruneisen_parameter": 0.2, "slope_cm-1_per_GPa": 0.2, "kinetic_energy_and_motion": "O 77%"}, {"frequency_cm-1": 168, "symmetry": "Bu", "allowed_in": "infrared", "gruneisen_parameter": 1.7, "slope_cm-1_per_GPa": 2.4, "kinetic_energy_and_motion": "Ni 51%, O 30%"}, {"frequency_cm-1": 170, "symmetry": "Bg", "allowed_in": "Raman", "gruneisen_parameter": 0.45, "slope_cm-1_per_GPa": 0.6, "kinetic_energy_and_motion": "O 54%, Ni 34%"}, {"frequency_cm-1": 190, "symmetry": "Ag", "allowed_in": "Raman", "gruneisen_parameter": 0.84, "slope_cm-1_per_GPa": 1.3, "kinetic_energy_and_motion": "Ni 58%, Bi 19%, O 16%"}, {"frequency_cm-1": 194, "symmetry": "Bg", "allowed_in": "Raman", "gruneisen_parameter": 0.29, "slope_cm-1_per_GPa": 0.5, "kinetic_energy_and_motion": "Ni 54%, O 31%"}, {"frequency_cm-1": 197, "symmetry": "Bg", "allowed_in": "Raman", "gruneisen_parameter": 0.79, "slope_cm-1_per_GPa": 1.3, "kinetic_energy_and_motion": "O 60%, P 27%"}, {"frequency_cm-1": 208, "symmetry": "Bg", "allowed_in": "Raman", "gruneisen_parameter": 1.44, "slope_cm-1_per_GPa": 2.5, "kinetic_energy_and_motion": "Ni 50%, O 40%"}, {"frequency_cm-1": 212, "symmetry": "Au", "allowed_in": "infrared", "gruneisen_parameter": 0.55, "slope_cm-1_per_GPa": 1.0, "kinetic_energy_and_motion": "O 48%, Ni 44%"}, {"frequency_cm-1": 212, "symmetry": "Bu", "allowed_in": "infrared", "gruneisen_parameter": 0.62, "slope_cm-1_per_GPa": 1.1, "kinetic_energy_and_motion": "O 44%, Ni 40%"}, {"frequency_cm-1": 214, "symmetry": "Ag", "allowed_in": "Raman", "gruneisen_parameter": 1.7, "slope_cm-1_per_GPa": 3.0, "kinetic_energy_and_motion": "O 59%, Ni 28%"}, {"frequency_cm-1": 217, "symmetry": "Bu", "allowed_in": "infrared", "gruneisen_parameter": -0.01, "slope_cm-1_per_GPa": 0.0, "kinetic_energy_and_motion": "O 74%, Ni 21%; bends BP₂O₁₀ groups"}, {"frequency_cm-1": 223, "symmetry": "Au", "allowed_in": "infrared", "gruneisen_parameter": 1.32, "slope_cm-1_per_GPa": 2.5, "kinetic_energy_and_motion": "Ni 52%, O 36%"}, {"frequency_cm-1": 232, "symmetry": "Ag", "allowed_in": "Raman", "gruneisen_parameter": 0.77, "slope_cm-1_per_GPa": 1.5, "kinetic_energy_and_motion": "Ni 55%, O 29%"}, {"frequency_cm-1": 240, "symmetry": "Au", "allowed_in": "infrared", "gruneisen_parameter": 0.49, "slope_cm-1_per_GPa": 1.0, "kinetic_energy_and_motion": "O 81%"}, {"frequency_cm-1": 244, "symmetry": "Bg", "allowed_in": "Raman", "gruneisen_parameter": 1.32, "slope_cm-1_per_GPa": 2.7, "kinetic_energy_and_motion": "O 58%, Ni 29%"}, {"frequency_cm-1": 258, "symmetry": "Ag", "allowed_in": "Raman", "gruneisen_parameter": 0.79, "slope_cm-1_per_GPa": 1.7, "kinetic_energy_and_motion": "O 80%; bends BP₂O₁₀ groups"}, {"frequency_cm-1": 261, "symmetry": "Bu", "allowed_in": "infrared", "gruneisen_parameter": 1.1, "slope_cm-1_per_GPa": 2.4, "kinetic_energy_and_motion": "O 72%, Ni 19%; bends BP₂O₁₀ groups"}, {"frequency_cm-1": 264, "symmetry": "Ag", "allowed_in": "Raman", "gruneisen_parameter": 1.34, "slope_cm-1_per_GPa": 2.9, "kinetic_energy_and_motion": "O 70%, P 15%"}, {"frequency_cm-1": 272, "symmetry": "Au", "allowed_in": "infrared", "gruneisen_parameter": 2.23, "slope_cm-1_per_GPa": 5.0, "kinetic_energy_and_motion": "O 55%, Ni 34%; stretches Ni–O"}, {"frequency_cm-1": 291, "symmetry": "Bu", "allowed_in": "infrared", "gruneisen_parameter": 2.22, "slope_cm-1_per_GPa": 5.3, "kinetic_energy_and_motion": "O 54%, Ni 35%; stretches Ni–O"}, {"frequency_cm-1": 298, "symmetry": "Bu", "allowed_in": "infrared", "gruneisen_parameter": 0.94, "slope_cm-1_per_GPa": 2.3, "kinetic_energy_and_motion": "O 58%, Ni 32%; bends BP₂O₁₀ groups"}, {"frequency_cm-1": 302, "symmetry": "Bg", "allowed_in": "Raman", "gruneisen_parameter": 1.25, "slope_cm-1_per_GPa": 3.1, "kinetic_energy_and_motion": "O 85%; bends BP₂O₁₀ groups"}, {"frequency_cm-1": 318, "symmetry": "Ag", "allowed_in": "Raman", "gruneisen_parameter": 0.54, "slope_cm-1_per_GPa": 1.4, "kinetic_energy_and_motion": "O 84%; bends BP₂O₁₀ groups"}, {"frequency_cm-1": 321, "symmetry": "Au", "allowed_in": "infrared", "gruneisen_parameter": 1.16, "slope_cm-1_per_GPa": 3.1, "kinetic_energy_and_motion": "O 90%; bends BP₂O₁₀ groups"}, {"frequency_cm-1": 332, "symmetry": "Bg", "allowed_in": "Raman", "gruneisen_parameter": 1.89, "slope_cm-1_per_GPa": 5.2, "kinetic_energy_and_motion": "O 75%; bends BP₂O₁₀ groups"}, {"frequency_cm-1": 334, "symmetry": "Bu", "allowed_in": "infrared", "gruneisen_parameter": 0.79, "slope_cm-1_per_GPa": 2.2, "kinetic_energy_and_motion": "O 84%; bends BP₂O₁₀ groups"}, {"frequency_cm-1": 336, "symmetry": "Ag", "allowed_in": "Raman", "gruneisen_parameter": 1.31, "slope_cm-1_per_GPa": 3.6, "kinetic_energy_and_motion": "O 74%, P 17%; bends BP₂O₁₀ groups"}, {"frequency_cm-1": 346, "symmetry": "Ag", "allowed_in": "Raman", "gruneisen_parameter": 1.35, "slope_cm-1_per_GPa": 3.9, "kinetic_energy_and_motion": "O 76%; stretches Ni–O"}, {"frequency_cm-1": 351, "symmetry": "Au", "allowed_in": "infrared", "gruneisen_parameter": 0.97, "slope_cm-1_per_GPa": 2.8, "kinetic_energy_and_motion": "O 97%; bends BP₂O₁₀ groups"}, {"frequency_cm-1": 360, "symmetry": "Bu", "allowed_in": "infrared", "gruneisen_parameter": 0.74, "slope_cm-1_per_GPa": 2.2, "kinetic_energy_and_motion": "O 73%, P 21%; bends BP₂O₁₀ groups"}, {"frequency_cm-1": 368, "symmetry": "Bg", "allowed_in": "Raman", "gruneisen_parameter": 1.12, "slope_cm-1_per_GPa": 3.4, "kinetic_energy_and_motion": "O 91%; bends BP₂O₁₀ groups"}, {"frequency_cm-1": 396, "symmetry": "Bg", "allowed_in": "Raman", "gruneisen_parameter": 0.71, "slope_cm-1_per_GPa": 2.3, "kinetic_energy_and_motion": "O 95%; bends BP₂O₁₀ groups"}, {"frequency_cm-1": 412, "symmetry": "Au", "allowed_in": "infrared", "gruneisen_parameter": 0.78, "slope_cm-1_per_GPa": 2.7, "kinetic_energy_and_motion": "O 92%; bends BP₂O₁₀ groups"}, {"frequency_cm-1": 412, "symmetry": "Ag", "allowed_in": "Raman", "gruneisen_parameter": 0.56, "slope_cm-1_per_GPa": 1.9, "kinetic_energy_and_motion": "O 89%; bends BP₂O₁₀ groups"}, {"frequency_cm-1": 425, "symmetry": "Bu", "allowed_in": "infrared", "gruneisen_parameter": 0.35, "slope_cm-1_per_GPa": 1.2, "kinetic_energy_and_motion": "O 93%; bends BP₂O₁₀ groups"}, {"frequency_cm-1": 430, "symmetry": "Ag", "allowed_in": "Raman", "gruneisen_parameter": 0.36, "slope_cm-1_per_GPa": 1.3, "kinetic_energy_and_motion": "O 95%; bends BP₂O₁₀ groups"}, {"frequency_cm-1": 443, "symmetry": "Bu", "allowed_in": "infrared", "gruneisen_parameter": 0.34, "slope_cm-1_per_GPa": 1.2, "kinetic_energy_and_motion": "O 88%; bends BP₂O₁₀ groups"}, {"frequency_cm-1": 445, "symmetry": "Bg", "allowed_in": "Raman", "gruneisen_parameter": 0.85, "slope_cm-1_per_GPa": 3.1, "kinetic_energy_and_motion": "O 93%; bends BP₂O₁₀ groups"}, {"frequency_cm-1": 457, "symmetry": "Au", "allowed_in": "infrared", "gruneisen_parameter": 0.9, "slope_cm-1_per_GPa": 3.4, "kinetic_energy_and_motion": "O 89%; bends BP₂O₁₀ groups"}, {"frequency_cm-1": 511, "symmetry": "Au", "allowed_in": "infrared", "gruneisen_parameter": 0.24, "slope_cm-1_per_GPa": 1.0, "kinetic_energy_and_motion": "O 67%, P 31%; bends BP₂O₁₀ groups"}, {"frequency_cm-1": 529, "symmetry": "Bg", "allowed_in": "Raman", "gruneisen_parameter": 0.58, "slope_cm-1_per_GPa": 2.6, "kinetic_energy_and_motion": "O 82%, P 16%; bends BP₂O₁₀ groups"}, {"frequency_cm-1": 531, "symmetry": "Bu", "allowed_in": "infrared", "gruneisen_parameter": 0.35, "slope_cm-1_per_GPa": 1.6, "kinetic_energy_and_motion": "O 78%, P 20%; bends BP₂O₁₀ groups"}, {"frequency_cm-1": 536, "symmetry": "Ag", "allowed_in": "Raman", "gruneisen_parameter": 0.3, "slope_cm-1_per_GPa": 1.3, "kinetic_energy_and_motion": "O 78%, P 16%; bends BP₂O₁₀ groups"}, {"frequency_cm-1": 536, "symmetry": "Bg", "allowed_in": "Raman", "gruneisen_parameter": 0.41, "slope_cm-1_per_GPa": 1.8, "kinetic_energy_and_motion": "O 71%, P 23%; bends BP₂O₁₀ groups"}, {"frequency_cm-1": 541, "symmetry": "Au", "allowed_in": "infrared", "gruneisen_parameter": 0.49, "slope_cm-1_per_GPa": 2.2, "kinetic_energy_and_motion": "O 79%, P 15%; bends BP₂O₁₀ groups"}, {"frequency_cm-1": 558, "symmetry": "Ag", "allowed_in": "Raman", "gruneisen_parameter": 0.53, "slope_cm-1_per_GPa": 2.5, "kinetic_energy_and_motion": "O 85%; bends BP₂O₁₀ groups"}, {"frequency_cm-1": 559, "symmetry": "Bu", "allowed_in": "infrared", "gruneisen_parameter": 0.44, "slope_cm-1_per_GPa": 2.0, "kinetic_energy_and_motion": "O 88%; bends BP₂O₁₀ groups"}, {"frequency_cm-1": 562, "symmetry": "Bu", "allowed_in": "infrared", "gruneisen_parameter": 0.25, "slope_cm-1_per_GPa": 1.2, "kinetic_energy_and_motion": "O 88%; bends BP₂O₁₀ groups"}, {"frequency_cm-1": 574, "symmetry": "Ag", "allowed_in": "Raman", "gruneisen_parameter": 0.09, "slope_cm-1_per_GPa": 0.4, "kinetic_energy_and_motion": "O 88%; bends BP₂O₁₀ groups"}, {"frequency_cm-1": 576, "symmetry": "Au", "allowed_in": "infrared", "gruneisen_parameter": 0.48, "slope_cm-1_per_GPa": 2.3, "kinetic_energy_and_motion": "O 73%, P 26%; bends BP₂O₁₀ groups"}, {"frequency_cm-1": 597, "symmetry": "Bg", "allowed_in": "Raman", "gruneisen_parameter": 0.25, "slope_cm-1_per_GPa": 1.2, "kinetic_energy_and_motion": "O 77%, P 22%; bends BP₂O₁₀ groups"}, {"frequency_cm-1": 618, "symmetry": "Bu", "allowed_in": "infrared", "gruneisen_parameter": 0.2, "slope_cm-1_per_GPa": 1.0, "kinetic_energy_and_motion": "O 72%, P 24%; bends BP₂O₁₀ groups"}, {"frequency_cm-1": 620, "symmetry": "Au", "allowed_in": "infrared", "gruneisen_parameter": 0.6, "slope_cm-1_per_GPa": 3.1, "kinetic_energy_and_motion": "O 86%; bends BP₂O₁₀ groups"}, {"frequency_cm-1": 629, "symmetry": "Ag", "allowed_in": "Raman", "gruneisen_parameter": 0.26, "slope_cm-1_per_GPa": 1.4, "kinetic_energy_and_motion": "O 70%, P 26%; bends BP₂O₁₀ groups"}, {"frequency_cm-1": 633, "symmetry": "Bg", "allowed_in": "Raman", "gruneisen_parameter": 0.61, "slope_cm-1_per_GPa": 3.2, "kinetic_energy_and_motion": "O 81%, P 16%; bends BP₂O₁₀ groups"}, {"frequency_cm-1": 636, "symmetry": "Ag", "allowed_in": "Raman", "gruneisen_parameter": 0.58, "slope_cm-1_per_GPa": 3.0, "kinetic_energy_and_motion": "O 89%; bends BP₂O₁₀ groups"}, {"frequency_cm-1": 638, "symmetry": "Bu", "allowed_in": "infrared", "gruneisen_parameter": 0.59, "slope_cm-1_per_GPa": 3.1, "kinetic_energy_and_motion": "O 89%; bends BP₂O₁₀ groups"}, {"frequency_cm-1": 760, "symmetry": "Bu", "allowed_in": "infrared", "gruneisen_parameter": 0.83, "slope_cm-1_per_GPa": 5.2, "kinetic_energy_and_motion": "O 86%; stretches Ni–O"}, {"frequency_cm-1": 761, "symmetry": "Ag", "allowed_in": "Raman", "gruneisen_parameter": 0.83, "slope_cm-1_per_GPa": 5.2, "kinetic_energy_and_motion": "O 85%; stretches Ni–O"}, {"frequency_cm-1": 860, "symmetry": "Au", "allowed_in": "infrared", "gruneisen_parameter": 0.45, "slope_cm-1_per_GPa": 3.2, "kinetic_energy_and_motion": "B 50%, O 49%"}, {"frequency_cm-1": 874, "symmetry": "Bg", "allowed_in": "Raman", "gruneisen_parameter": 0.53, "slope_cm-1_per_GPa": 3.8, "kinetic_energy_and_motion": "O 54%, B 42%; stretches P–O"}, {"frequency_cm-1": 900, "symmetry": "Ag", "allowed_in": "Raman", "gruneisen_parameter": 1.05, "slope_cm-1_per_GPa": 7.9, "kinetic_energy_and_motion": "O 49%, B 49%; stretches B–O"}, {"frequency_cm-1": 902, "symmetry": "Bu", "allowed_in": "infrared", "gruneisen_parameter": 1.08, "slope_cm-1_per_GPa": 8.1, "kinetic_energy_and_motion": "O 51%, B 46%"}, {"frequency_cm-1": 922, "symmetry": "Ag", "allowed_in": "Raman", "gruneisen_parameter": 1.21, "slope_cm-1_per_GPa": 9.2, "kinetic_energy_and_motion": "B 75%, O 25%; stretches B–O antisymmetrically"}, {"frequency_cm-1": 922, "symmetry": "Bu", "allowed_in": "infrared", "gruneisen_parameter": 1.17, "slope_cm-1_per_GPa": 8.9, "kinetic_energy_and_motion": "B 72%, O 28%; stretches B–O antisymmetrically"}, {"frequency_cm-1": 995, "symmetry": "Au", "allowed_in": "infrared", "gruneisen_parameter": 0.72, "slope_cm-1_per_GPa": 5.9, "kinetic_energy_and_motion": "O 57%, P 39%; stretches P–O antisymmetrically"}, {"frequency_cm-1": 1010, "symmetry": "Bg", "allowed_in": "Raman", "gruneisen_parameter": 0.62, "slope_cm-1_per_GPa": 5.2, "kinetic_energy_and_motion": "O 53%, P 40%; stretches P–O antisymmetrically"}, {"frequency_cm-1": 1011, "symmetry": "Au", "allowed_in": "infrared", "gruneisen_parameter": 0.52, "slope_cm-1_per_GPa": 4.4, "kinetic_energy_and_motion": "O 54%, P 35%; stretches P–O"}, {"frequency_cm-1": 1014, "symmetry": "Bu", "allowed_in": "infrared", "gruneisen_parameter": 0.59, "slope_cm-1_per_GPa": 5.0, "kinetic_energy_and_motion": "O 58%, P 36%; stretches P–O antisymmetrically"}, {"frequency_cm-1": 1016, "symmetry": "Ag", "allowed_in": "Raman", "gruneisen_parameter": 0.75, "slope_cm-1_per_GPa": 6.3, "kinetic_energy_and_motion": "O 57%, P 37%; stretches P–O antisymmetrically"}, {"frequency_cm-1": 1025, "symmetry": "Bg", "allowed_in": "Raman", "gruneisen_parameter": 0.5, "slope_cm-1_per_GPa": 4.3, "kinetic_energy_and_motion": "O 63%, P 33%; stretches P–O"}, {"frequency_cm-1": 1031, "symmetry": "Au", "allowed_in": "infrared", "gruneisen_parameter": 0.36, "slope_cm-1_per_GPa": 3.1, "kinetic_energy_and_motion": "O 78%, P 16%; stretches P–O"}, {"frequency_cm-1": 1038, "symmetry": "Bu", "allowed_in": "infrared", "gruneisen_parameter": 0.66, "slope_cm-1_per_GPa": 5.7, "kinetic_energy_and_motion": "O 53%, B 33%; stretches P–O"}, {"frequency_cm-1": 1044, "symmetry": "Ag", "allowed_in": "Raman", "gruneisen_parameter": 0.54, "slope_cm-1_per_GPa": 4.7, "kinetic_energy_and_motion": "O 64%, B 22%; stretches P–O"}, {"frequency_cm-1": 1058, "symmetry": "Bg", "allowed_in": "Raman", "gruneisen_parameter": 0.43, "slope_cm-1_per_GPa": 3.8, "kinetic_energy_and_motion": "O 66%, P 22%; stretches P–O antisymmetrically"}, {"frequency_cm-1": 1074, "symmetry": "Au", "allowed_in": "infrared", "gruneisen_parameter": 0.51, "slope_cm-1_per_GPa": 4.6, "kinetic_energy_and_motion": "O 62%, P 31%; stretches P–O antisymmetrically"}, {"frequency_cm-1": 1085, "symmetry": "Ag", "allowed_in": "Raman", "gruneisen_parameter": 0.58, "slope_cm-1_per_GPa": 5.2, "kinetic_energy_and_motion": "O 58%, P 38%; stretches P–O antisymmetrically"}, {"frequency_cm-1": 1087, "symmetry": "Bg", "allowed_in": "Raman", "gruneisen_parameter": 0.48, "slope_cm-1_per_GPa": 4.3, "kinetic_energy_and_motion": "O 66%, P 22%; stretches P–O antisymmetrically"}, {"frequency_cm-1": 1108, "symmetry": "Bu", "allowed_in": "infrared", "gruneisen_parameter": 0.47, "slope_cm-1_per_GPa": 4.4, "kinetic_energy_and_motion": "O 75%, P 25%; stretches P–O antisymmetrically"}, {"frequency_cm-1": 1131, "symmetry": "Ag", "allowed_in": "Raman", "gruneisen_parameter": 0.29, "slope_cm-1_per_GPa": 2.7, "kinetic_energy_and_motion": "O 77%, P 23%"}, {"frequency_cm-1": 1176, "symmetry": "Bu", "allowed_in": "infrared", "gruneisen_parameter": 0.4, "slope_cm-1_per_GPa": 3.9, "kinetic_energy_and_motion": "O 64%, P 35%; stretches P–O antisymmetrically"}], "bulk_modulus_GPa": 121, "percent_change_of_axes_for_1_percent_of_volume": {"a": 0.38, "b": 0.3, "c": 0.35}}, "ground_state": {"method": "r²SCAN+U", "program": "dft", "energy_above_hull_meV_per_atom": 0, "magnetic_order": "antiferromagnetic"}, "notes_on_the_results": {"notes": ["A separate calculation of its harmonic spectrum, by frozen waves, found no imaginary mode at its own wavevectors."]}, "run_times": {"this_property": ["r²SCAN+U relaxation in a fixed cell, 7 runs (32 atoms, 126 k-points, spin-polarised): from 2.1 min (4 steps) to 3.6 min (6 steps) on 16 vCPUs (AMD EPYC), summing to 20 min.", "r²SCAN+U finite-difference Γ-point phonons with their ground state, 3 runs (32 atoms, 24 k-points, spin-polarised): 19 to 25 min each on 16 vCPUs (AMD EPYC), summing to 66 min.", "Together these used 23 vCPU-hours."]}}